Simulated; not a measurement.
{"series": "TiI4* + AlCl2* → AlCl2I* + TiI3*, on the clean faces of conductors", "what_changes": "the face", "about": "These values are gathered from the members' own records, and the series may have further members that aren't given here. A pair of members is compared in the methods that have both. The methods disagree on it if two put it in opposite orders, each by more than any stated margin, and it's otherwise too close to tell if one is within that margin. Signs are counted likewise. A percentage is null where the mean size is within the margin. Agreement between methods doesn't show that they're right.", "quantities": [{"quantity": "the reaction's energy, in eV", "methods_and_checks": ["Plane-wave PAW DFT. rev-vdW-DF2 made the structures and vibrations, from starts that learned potentials proposed, and r²SCAN+rVV10, optB88-vdW and RPBE are single points on those structures. optB88-vdW is close kin to rev-vdW-DF2, so their agreement shows little, and RPBE has no dispersion, so it binds large fragments too weakly. A star marks what is adsorbed. Each fragment is alone in its cell on a clean face, where a film that grows is crowded and rough. Energies are electronic, with no zero-point energy unless they say so. Against 9 binding energies of H, O and small molecules on Ru, Rh and Ir, derived from measurements, the mean absolute error was 0.33 eV (29% of the mean size) in rev-vdW-DF2, 0.49 (43%) in r²SCAN+rVV10, 0.33 (29%) in optB88-vdW and 0.29 (25%) in RPBE. In rev-vdW-DF2, all of them were too strong. RPBE's error is mostly that of NH₃ and two alkanes, which it binds too weakly or not at all. In rev-vdW-DF2, 7 differences between them of over 0.2 eV (0.61 on average) were 25% off, and 100% had the right sign. So rev-vdW-DF2 missed our pass mark (0.2 eV and 25%, with differences under 50% off and 85% right in sign). Trends between faces are barely tested. No measured case had a halogen, a precursor or a large ligand, or was on Mo or a compound. In all 26 whole reactions that were checked against tabulated enthalpies (of metal halides, carbonyls and RuO₄), all four methods put the way from the gaseous precursor to the film too far uphill, by a mean 1.6 to 1.9 eV a molecule (47% to 57% of the mean size). Their spread doesn't show this error, and how it's shared among the steps is unknown."], "members": [{"member": "Al₃Ti(110)", "note": "TiI4* has a moment in r²SCAN+rVV10 that differs from rev-vdW-DF2's by over 2 μB, so that energy may include the slab's own magnetism.", "rev-vdW-DF2": -0.16, "r²SCAN+rVV10": -0.12, "optB88-vdW": -0.16, "RPBE": -0.18}, {"member": "γ-TiAl(110)", "note": "TiI4* is taken as it lands from the gas, with no full bond from its Ti to the slab. A form with one may be much lower, and may be the one in which it lands on another face. TiI4* has a moment, but r²SCAN+rVV10 would make the whole slab a magnet. So that method ran without spin, and its energy includes rev-vdW-DF2's change with spin, of -0.06 eV. TiI4* has a moment in RPBE that differs from rev-vdW-DF2's by over 2 μB, so that energy may include the slab's own magnetism. ", "rev-vdW-DF2": -1.51, "r²SCAN+rVV10": -1.67, "optB88-vdW": -1.37, "RPBE": -1.05}], "agreement": {"margin": 0.05, "all methods but RPBE": {"on_each_member's_sign": {"agree": 2, "disagree": 0}, "on_each_pair's_order": {"agree": 1, "disagree": 0}}, "all methods": {"on_each_member's_sign": {"agree": 2, "disagree": 0}, "on_each_pair's_order": {"agree": 1, "disagree": 0}}, "r²SCAN+rVV10 against rev-vdW-DF2": {"on_each_member's_sign": {"agree": 2, "disagree": 0}, "on_each_pair's_order": {"agree": 1, "disagree": 0}, "mean_difference": -0.06, "mean_absolute_difference_as_percent_of_the_mean_size": 12.0, "mean_absolute_difference_in_changes_between_members_as_percent_of_their_mean_size": 14.8}, "optB88-vdW against rev-vdW-DF2": {"on_each_member's_sign": {"agree": 2, "disagree": 0}, "on_each_pair's_order": {"agree": 1, "disagree": 0}, "mean_difference": 0.07, "mean_absolute_difference_as_percent_of_the_mean_size": 8.4, "mean_absolute_difference_in_changes_between_members_as_percent_of_their_mean_size": 10.4}, "RPBE against rev-vdW-DF2": {"on_each_member's_sign": {"agree": 2, "disagree": 0}, "on_each_pair's_order": {"agree": 1, "disagree": 0}, "mean_difference": 0.22, "mean_absolute_difference_as_percent_of_the_mean_size": 28.7, "mean_absolute_difference_in_changes_between_members_as_percent_of_their_mean_size": 35.6}}}, {"quantity": "the barrier, as the rise from the reactants to the highest of them, the top and the products, in eV", "methods_and_checks": ["Plane-wave PAW DFT. rev-vdW-DF2 made the structures and vibrations, from starts that learned potentials proposed, and r²SCAN+rVV10, optB88-vdW and RPBE are single points on those structures. optB88-vdW is close kin to rev-vdW-DF2, so their agreement shows little, and RPBE has no dispersion, so it binds large fragments too weakly. A star marks what is adsorbed. Each fragment is alone in its cell on a clean face, where a film that grows is crowded and rough. Energies are electronic, with no zero-point energy unless they say so. Against 15 barriers of small molecules on Ru, Rh, Ir and NiAl, derived from measurements (three are those of functionals that match molecular beams, one of them RPBE), the mean absolute error was 0.41 eV (46% of the mean size) in rev-vdW-DF2, 0.50 (55%) in r²SCAN+rVV10, 0.35 (39%) in optB88-vdW and 0.16 (18%) in RPBE. On average rev-vdW-DF2 put the 7 from the gas 0.56 eV (77%) too low, the 5 splittings on the surface 0.29 eV (31%) too low and the 3 recombinations 0.28 eV (22%) too high. In rev-vdW-DF2, 29 differences between them of over 0.2 eV (0.87 on average) were 58% off, and 86% had the right sign. So rev-vdW-DF2 missed our pass mark (0.2 eV and 25%, with differences under 50% off and 85% right in sign). RPBE met it. Trends between faces are barely tested. No measured case had a halogen, a precursor or a large ligand, or was on Mo or a silicide. In all 26 whole reactions that were checked against tabulated enthalpies (of metal halides, carbonyls and RuO₄), all four methods put the way from the gaseous precursor to the film too far uphill, by a mean 1.6 to 1.9 eV a molecule (47% to 57% of the mean size). Their spread doesn't show this error, and how it's shared among the steps is unknown."], "members": [{"member": "Al₃Ti(110)", "note": "TiI4* has a moment in r²SCAN+rVV10 that differs from rev-vdW-DF2's by over 2 μB, so that energy may include the slab's own magnetism. The top has a moment in r²SCAN+rVV10 that differs from rev-vdW-DF2's by over 2 μB, so that energy may include the slab's own magnetism.", "rev-vdW-DF2": 0.21, "r²SCAN+rVV10": 0.23, "optB88-vdW": 0.22, "RPBE": 0.42}, {"member": "γ-TiAl(110)", "note": "The reactants are still whole on both sides of this saddle, so it only changes how they're bound. TiI4* is taken as it lands from the gas, with no full bond from its Ti to the slab. A form with one may be much lower, and may be the one in which it lands on another face. TiI4* has a moment, but r²SCAN+rVV10 would make the whole slab a magnet. So that method ran without spin, and its energy includes rev-vdW-DF2's change with spin, of -0.06 eV. TiI4* has a moment in RPBE that differs from rev-vdW-DF2's by over 2 μB, so that energy may include the slab's own magnetism. The top has a moment, but r²SCAN+rVV10 would make the whole slab a magnet. So that method ran without spin, and its energy includes rev-vdW-DF2's change with spin, of -0.08 eV. The top has a moment in RPBE that differs from rev-vdW-DF2's by over 2 μB, so that energy may include the slab's own magnetism.", "rev-vdW-DF2": 0.07, "r²SCAN+rVV10": 0.05, "optB88-vdW": 0.09, "RPBE": 0.28}], "agreement": {"margin": 0.05, "all methods but RPBE": {"on_each_member's_sign": {"agree": 1, "disagree": 0, "too_close_to_tell": 1}, "on_each_pair's_order": {"agree": 1, "disagree": 0}}, "all methods": {"on_each_member's_sign": {"agree": 1, "disagree": 0, "too_close_to_tell": 1}, "on_each_pair's_order": {"agree": 1, "disagree": 0}}, "r²SCAN+rVV10 against rev-vdW-DF2": {"on_each_member's_sign": {"agree": 1, "disagree": 0, "too_close_to_tell": 1}, "on_each_pair's_order": {"agree": 1, "disagree": 0}, "mean_difference": 0.0, "mean_absolute_difference_as_percent_of_the_mean_size": 14.3, "mean_absolute_difference_in_changes_between_members_as_percent_of_their_mean_size": 28.6}, "optB88-vdW against rev-vdW-DF2": {"on_each_member's_sign": {"agree": 2, "disagree": 0}, "on_each_pair's_order": {"agree": 1, "disagree": 0}, "mean_difference": 0.015, "mean_absolute_difference_as_percent_of_the_mean_size": 10.7, "mean_absolute_difference_in_changes_between_members_as_percent_of_their_mean_size": 7.1}, "RPBE against rev-vdW-DF2": {"on_each_member's_sign": {"agree": 2, "disagree": 0}, "on_each_pair's_order": {"agree": 1, "disagree": 0}, "mean_difference": 0.21, "mean_absolute_difference_as_percent_of_the_mean_size": 150.0, "mean_absolute_difference_in_changes_between_members_as_percent_of_their_mean_size": 0.0}}}]}